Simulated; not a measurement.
{"formula": "NaTl2Sc3F12", "space_group": "R-3m", "property": "orbital make-up of the electronic states", "method": {"name": "r²SCAN, with Löwdin's projections of the states", "program": "our DFT code", "known_error": "In our tests on 61 crystals, our DFT code and VASP agreed within 0.05 eV on a centre and 1 point on a share nine times in ten, but another choice of orbitals often changes a share by 10 to 60% of itself, and typically moves a centre by 0.1 eV, or by 0.3 for an early metal's d and 0.7 for a metal's p."}, "notes": ["Our DFT code projects the states on free atoms' orbitals, made orthogonal by Löwdin's method, and our own script averages over energy, so counts and shares are approximate.", "A shell's centre is the mean energy of the middle 80% of its filled states, over all its element's atoms, and its marks are the means around their 10% and 90% points. Its count includes its share of the bonds, so a formally empty shell has one too.", "What a shell has below the lowest energy that is counted, as in the 2s bands of N, O and F, is left out, so its count can be short.", "Energies are from the valence-band top, and states are counted down to −12 eV, or −17 for Tl 6s. A shell may have gaps between its marks, so its centre is a mean and needn't be a level. Weight in a distant band can pull a mark far out, and the centre too.", "The shares of the highest filled and the lowest empty state are means over any states that are degenerate with them. Those within 0.3 eV can differ, since a flatter band nearby can outweigh that state.", "The rest of the states lies in shells that aren't named, such as most elements' outer s, or in no orbital, as between the atoms. Most metals' empty p shells aren't projected on, so their neighbours' counts and shares take in part of that weight.", "The d shell of Sc is wide enough to take in part of the neighbours' states, so its weight in the filled states can be too high.", "These states are calculated without spin–orbit coupling, which would split Tl 6p.", "The remaining notes are on the crystal's structure and ground state.", "The gap of a halide in r²SCAN is typically 25 to 35% too narrow, by our tests.", "With spin–orbit coupling a gap in r²SCAN is usually too narrow, so it needn't be nearer the real one than the gap without."], "structure": {"cell": {"a": 7.785, "c": 17.9}, "sites": [["Na", "3a", 0, 0, 0], ["Tl", "6c", 0, 0, 0.3584], ["Sc", "9d", 0.5, 0, 0.5], ["F", "18h", 0.123, 0.877, 0.165], ["F", "18h", 0.1651, 0.8349, 0.7227]], "relaxed_in": "r²SCAN", "starting_structure": "a calculated one from the Alexandria database"}, "values": {"filled_shells": {"Tl 6s": {"electrons_per_atom": 1.9, "centre_eV": -1.41, "lower_mark_eV": -3.5, "upper_mark_eV": -0.1}, "Tl 6p": {"electrons_per_atom": 0.3, "centre_eV": -1.84, "lower_mark_eV": -3.3, "upper_mark_eV": -0.1}, "Sc 3d": {"electrons_per_atom": 1.0, "centre_eV": -3.11, "lower_mark_eV": -4.1, "upper_mark_eV": -1.7}, "F 2p": {"electrons_per_atom": 5.6, "centre_eV": -2.23, "lower_mark_eV": -3.7, "upper_mark_eV": -1.1}}, "shares_within_0.3_eV_of_the_valence_band_top_percent": {"Tl 6s": 49, "F 2p": 44, "Tl 6p": 3, "Sc 3d": 1, "the rest": 2}, "shares_within_0.3_eV_of_the_conduction_band_bottom_percent": {"Tl 6p": 76, "Sc 3d": 5, "F 2p": 4, "Tl 6s": 1, "the rest": 14}, "shares_of_the_highest_filled_state_percent": {"Tl 6s": 54, "F 2p": 42, "Tl 6p": 3, "the rest": 1}, "shares_of_the_lowest_empty_state_percent": {"Tl 6p": 73, "Sc 3d": 4, "F 2p": 3, "Tl 6s": 2, "the rest": 18}}, "ground_state": {"method": "r²SCAN", "program": "our DFT code", "energy_above_hull_meV_per_atom": 47, "magnetic_order": "none"}, "run_times": {"this_property": ["Our DFT code, r²SCAN single point with density of states (18 atoms, 4×4×4 k-mesh, 9×9×9 k-mesh for the density of states): 20 s on 16 vCPUs (Intel Xeon)."]}}